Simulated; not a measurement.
{"formula": "Zr3Pd2In", "space_group": "P4/mmm", "property": "Bader charges", "method": {"name": "r²SCAN, with Bader's analysis of the density", "program": "our DFT code", "known_error": "In our tests on over 100 crystals, our DFT code's and VASP's mean charges of an element differed by 0.01 e in the median, and by about 0.3 e at most, in perchlorates, where our DFT code's match a calculation with all the electrons."}, "notes": ["Sites are numbered by element in the order of the structure's list, and are given only where an element's atoms differ by 0.05 e or more.", "A Bader charge is not an oxidation state: in a salt it's usually smaller, and in an alloy it also counts how the atoms share the space.", "Our own script averages the atoms' charges, and gives any maximum of the density on a bond between two like atoms of a non-metal or metalloid to those atoms.", "Electrons between the atoms, as in an electride, count as an atom's unless the density has a maximum there."], "structure": {"cell": {"a": 3.202, "c": 11.552}, "sites": [["Zr", "1a", 0, 0, 0], ["Zr", "2g", 0, 0, 0.3115], ["Pd", "2h", 0.5, 0.5, 0.1457], ["In", "1d", 0.5, 0.5, 0.5]], "relaxed_in": "r²SCAN", "starting_structure": "a calculated one from the Alexandria database"}, "values": {"mean_charges_e": {"Zr": 1.28, "Pd": -1.45, "In": -0.94}, "charges_of_unlike_sites_e": {"Zr1": 1.56, "Zr2": 1.14}, "mean_basin_volumes_Å3": {"Zr": 16.0, "Pd": 22.2, "In": 26.1}}, "ground_state": {"method": "r²SCAN", "program": "our DFT code", "energy_above_hull_meV_per_atom": 91, "magnetic_order": "none"}, "run_times": {"this_property": ["Our DFT code, r²SCAN single point with Bader charges (6 atoms, 726 k-points): 18 s on 4 vCPUs (AMD EPYC)."]}}